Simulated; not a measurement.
{"material": "amorphous Si₁₈S₅₁Se₃₁", "family": "infrared chalcogenide glasses", "design": {"base": "S", "second": "Si", "second_percent": 18, "third": "Se", "third_percent": 31, "fourth": null, "fourth_percent": 0}, "nominal_atomic_percent": {"S": 51.0, "Se": 31.0, "Si": 18.0}, "method": "One cell of this glass, which learned potentials quenched from the melt and DFT then relaxed. One cell's values scatter about the glass's. The melts were cooled under a load, which was chosen to bring six trial glasses near their measured densities. So fast a quench leaves more disorder than a real glass has, and the composition may really crystallise or unmix. VASP then calculated the cells in r²SCAN+rVV10 at one k-point, without spin. A cell counts as relaxed if no force is over 0.15 eV/Å. A learned potential proposes how the ions follow a strain or a field, and directions in which it slides are pinned. That can leave one cell's modulus a fifth too high. The moduli are Voigt's averages, an upper bound. Neighbours are counted within 0.4 Å of the sum of their covalent radii but not across four-membered rings, and their means are over the atoms. The mean bond length averages each kind of bond's median. The formation energy is from the elements' crystals and molecules, whose runs had their own cutoff and k-meshes, with no correction. The electrons' responses are plain r²SCAN's. The spectrum is of independent electrons on a finer mesh, with the empty bands raised by HSE06's shift. Tauc's line is fitted where α is 100,000 to 400,000 per cm. The index is at 1550 nm, from that spectrum alone. The index leaves out the defects' absorption, below the Tauc gap or under 0.25 eV in r²SCAN. A nearly gapless cell's index can be a fifth from the others'.", "check_against_measurements": {"summary": "Against measurements on chalcogenide films and glasses, this method's mean error, and its root-mean-square error in a change, were: density 3% low and 4% (32 cases, and 1 with no value); Young's modulus 14% low and 20% (32 cases); index 7% high and 11% (18 cases); dielectric constant κ 4% high and 24% (8 cases, and 2 with no value); Tauc gap 22% low and 29% (27 cases). Over amorphous materials of all sorts, they were 1% high and 2% for 50 bond lengths, and 1% high and 13% for 53 coordination numbers. Between like materials the Tauc gap did no better than predicting no change. There were too few cases to judge dielectric constant κ. No formation energy or thermal conductivity was compared.", "properties": {"density": {"bar": "met", "least_change_taken_as_resolved": "10%"}, "Young's modulus": {"bar": "missed, with an error in a change of 20%, against a bar of 13% and 44% for predicting no change", "least_change_taken_as_resolved": "22%"}, "refractive index": {"bar": "missed, with an error in a change of 11%, against a bar of 3.5% and 22% for predicting no change", "least_change_taken_as_resolved": "13%"}, "mean bond length": {"bar": "missed, with an error in a change of 2.7% among films, against a bar of 2% and 22% for predicting no change", "least_change_taken_as_resolved": "4%"}, "mean coordination number": {"bar": "missed, with an error in a change of 13% (15% among films), against a bar of 10% and 69% for predicting no change", "least_change_taken_as_resolved": "17%"}}, "failed": {"Tauc gap, between like materials": "an error in a change of 29%, against a bar of 9% and 24% for predicting no change"}}, "atoms_in_the_cell": {"S": 51, "Se": 31, "Si": 18}, "density_g_per_cm3": 2.734, "youngs_modulus_gpa": 12.785, "mean_coordination": 2.36, "mean_bond_length_angstrom": 2.186, "formation_energy_ev_per_atom": -0.273, "static_dielectric_constant": 5.348, "refractive_index": 2.106, "bulk_modulus_gpa": 10.223, "shear_modulus_gpa": 4.95, "electronic_dielectric_constant": 4.502, "hse06_gap_between_levels_at_gamma_ev": 2.401, "failures": [], "structure_from_the_learned_potential": {"cubic_cell_side_angstrom": 14.104, "positions_angstrom": {"S": [[12.959, 1.737, 10.518], [2.862, 10.384, 0.754], [7.401, 7.816, 7.627], [0.676, 4.715, 9.917], [10.79, 2.173, 3.725], [7.142, 0.983, 11.841], [5.329, 2.093, 6.847], [4.272, 8.308, 9.845], [6.594, 9.938, 2.091], [1.578, 9.444, 11.77], [10.712, 5.98, 3.424], [0.395, 12.989, 11.863], [8.885, 12.212, 3.071], [4.606, 12.801, 6.253], [13.491, 12.677, 10.073], [2.531, 0.485, 9.082], [0.371, 9.831, 3.15], [10.68, 13.398, 6.192], [9.116, 2.03, 6.817], [9.389, 10.39, 7.758], [12.146, 0.085, 7.373], [4.075, 0.427, 10.36], [4.251, 7.459, 2.713], [6.393, 5.459, 10.352], [5.399, 4.196, 3.837], [5.982, 0.569, 3.775], [4.383, 7.72, 13.194], [11.919, 7.012, 13.637], [7.203, 2.156, 10.155], [8.274, 1.579, 13.423], [10.354, 1.163, 1.991], [12.338, 12.457, 3.071], [7.118, 2.489, 0.809], [7.231, 5.562, 12.153], [2.216, 2.491, 8.565], [8.874, 0.012, 6.947], [2.483, 11.266, 8.897], [3.966, 4.869, 0.749], [1.761, 2.154, 12.32], [3.106, 12.729, 3.085], [10.401, 7.864, 12.426], [12.781, 1.358, 13.871], [14.016, 4.516, 3.536], [6.085, 11.051, 8.684], [13.933, 11.134, 6.515], [12.155, 8.412, 5.549], [7.533, 9.087, 10.799], [6.02, 13.006, 0.991], [5.993, 10.965, 3.825], [8.805, 8.634, 4.6], [11.053, 9.156, 2.154]], "Se": [[10.965, 7.19, 7.0], [4.684, 6.077, 6.85], [13.619, 5.129, 8.011], [8.402, 4.124, 1.56], [11.919, 3.593, 7.736], [9.935, 5.51, 9.816], [0.023, 1.263, 1.551], [13.363, 10.475, 0.019], [5.415, 3.454, 10.162], [11.379, 12.606, 10.43], [2.87, 4.893, 6.096], [0.97, 12.991, 5.907], [3.306, 0.612, 12.509], [7.306, 6.227, 1.421], [12.801, 6.081, 2.568], [1.031, 8.249, 8.372], [3.009, 9.828, 5.565], [0.295, 6.174, 11.438], [4.801, 11.16, 12.122], [12.604, 5.179, 12.759], [10.983, 7.742, 10.387], [1.133, 7.195, 0.696], [8.81, 11.217, 13.629], [9.377, 4.715, 11.842], [2.566, 1.468, 4.975], [8.868, 2.751, 4.737], [10.578, 12.798, 13.951], [0.9, 3.402, 1.876], [6.494, 5.432, 5.264], [10.983, 0.908, 10.917], [13.006, 1.885, 6.451]], "Si": [[7.646, 11.653, 1.407], [14.067, 0.978, 12.192], [1.546, 10.184, 7.28], [5.251, 12.83, 2.969], [12.696, 10.533, 2.194], [2.942, 12.06, 5.123], [5.586, 9.904, 10.415], [5.273, 5.634, 2.276], [3.285, 2.727, 6.744], [10.529, 13.124, 2.108], [10.76, 8.049, 3.96], [3.371, 9.583, 12.952], [3.39, 6.93, 0.814], [9.149, 8.537, 6.68], [7.667, 9.638, 8.742], [2.41, 9.347, 9.811], [4.667, 0.658, 5.421], [0.971, 9.454, 1.122]]}}, "structure_relaxed_by_dft": {"cubic_cell_side_angstrom": 14.074, "positions_angstrom": {"S": [[12.946, 1.813, 10.372], [2.829, 10.361, 0.768], [7.644, 7.691, 7.683], [0.668, 4.609, 9.801], [10.683, 2.325, 3.702], [7.217, 0.877, 11.751], [5.367, 2.115, 6.79], [4.147, 8.163, 9.888], [6.717, 9.908, 2.138], [1.464, 9.366, 11.778], [10.337, 6.1, 3.514], [0.37, 13.045, 11.863], [8.86, 12.359, 3.038], [4.624, 12.79, 6.231], [13.443, 12.688, 10.082], [2.551, 0.407, 9.031], [0.341, 9.896, 3.2], [10.601, 13.401, 6.173], [9.017, 2.105, 6.735], [9.433, 10.389, 8.067], [12.111, 0.024, 7.35], [4.084, 0.365, 10.322], [4.251, 7.485, 2.727], [6.479, 5.281, 10.244], [5.463, 4.248, 3.911], [5.965, 0.55, 3.704], [4.256, 7.626, 13.189], [12.019, 7.08, 13.515], [7.196, 1.989, 10.03], [8.332, 1.637, 13.285], [10.375, 1.301, 1.959], [12.309, 12.541, 3.085], [7.088, 2.489, 0.664], [7.397, 5.354, 12.012], [2.256, 2.411, 8.536], [8.829, 0.085, 6.951], [2.465, 11.185, 8.928], [3.852, 4.828, 0.869], [1.819, 2.221, 12.209], [3.073, 12.684, 3.084], [10.291, 7.617, 12.515], [12.802, 1.486, 13.803], [13.538, 4.386, 3.639], [6.047, 10.84, 8.673], [13.906, 11.151, 6.522], [12.371, 8.231, 5.432], [7.395, 8.902, 10.891], [5.965, 12.923, 0.934], [6.03, 10.953, 3.818], [9.038, 9.101, 4.779], [11.062, 9.183, 2.147]], "Se": [[11.107, 7.221, 6.985], [4.76, 6.062, 6.961], [13.731, 5.011, 7.807], [8.298, 4.106, 1.51], [11.949, 3.583, 7.377], [10.193, 5.452, 9.746], [0.098, 1.403, 1.485], [13.342, 10.541, 0.053], [5.428, 3.319, 10.148], [11.319, 12.658, 10.424], [2.918, 4.955, 6.169], [0.996, 13.002, 5.957], [3.281, 0.623, 12.463], [7.21, 6.21, 1.322], [12.121, 5.62, 2.318], [0.931, 8.217, 8.342], [3.009, 9.814, 5.579], [0.335, 6.034, 11.377], [4.682, 11.07, 12.065], [12.723, 5.128, 12.837], [10.821, 7.794, 10.444], [1.047, 7.186, 0.862], [8.868, 11.237, 13.598], [9.511, 4.499, 11.66], [2.588, 1.494, 4.939], [8.694, 2.739, 4.643], [10.61, 12.844, 13.9], [0.743, 3.615, 2.06], [6.521, 5.599, 5.252], [10.983, 1.002, 10.886], [13.039, 1.743, 6.339]], "Si": [[7.667, 11.668, 1.401], [14.051, 1.09, 12.075], [1.521, 10.158, 7.291], [5.219, 12.773, 2.922], [12.654, 10.609, 2.222], [2.944, 12.045, 5.135], [5.488, 9.749, 10.413], [5.231, 5.64, 2.319], [3.324, 2.743, 6.721], [10.53, 13.22, 2.084], [10.787, 8.156, 3.992], [3.268, 9.497, 12.942], [3.308, 6.896, 0.887], [9.326, 8.643, 6.816], [7.682, 9.489, 8.86], [2.315, 9.261, 9.827], [4.686, 0.674, 5.374], [0.936, 9.462, 1.184]]}}, "run_times": ["melt and quench on a learned NEP in LAMMPS, and an anneal on PET-MAD-S 1.6, 6 runs (100 atoms): 1,027 to 1,632 s each on 4 vCPUs (AMD EPYC).", "r²SCAN+rVV10 relaxation in VASP, 6 runs (100 atoms): 416 to 5,177 s each on 16 vCPUs (AMD EPYC).", "r²SCAN response to a field in VASP, 3 runs (100 atoms): 1,419 to 1,933 s each on 16 vCPUs (AMD EPYC).", "r²SCAN+rVV10 force constants in VASP, 3 runs (100 atoms): 726 to 886 s each on 16 vCPUs (AMD EPYC).", "r²SCAN+rVV10 elastic constants in VASP, 5 runs (100 atoms): 997 to 2,588 s each on 16 vCPUs (AMD EPYC).", "HSE06 levels in VASP, 3 runs (100 atoms): 143 to 538 s each on 16 vCPUs (AMD EPYC, Intel Xeon).", "r²SCAN optical spectrum in VASP, 3 runs (100 atoms): 448 to 1,352 s each on 16 vCPUs (AMD EPYC, Intel Xeon)."]}